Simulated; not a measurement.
{"formula": "MgInAlSe4", "space_group": "I-4", "property": "electronic permittivity and Born charges", "method": {"name": "HSE06 perturbation theory, with the ions held, on the structure from r²SCAN+rVV10", "program": "dft", "known_error": "In our tests of HSE06 on 19 crystals without moments, the electronic permittivity was typically 2% from the measured one, and at worst 35% too low."}, "notes": ["The indices and the reflectance, at normal incidence, hold well below the gap and above the vibrations, and the polarisability is by Clausius and Mossotti's relation. A single permittivity is a mean over directions, and the single index and the reflectance follow from the mean electronic permittivity. The principal indices are listed lowest first, and the birefringence is their spread.", "Tensors have x along a and y in the plane of a and b, and a Born tensor is that of the atom at its site's listed position, with a row for each direction of the field.", "The structure's stability wasn't tested in HSE06.", "The remaining notes are on the crystal's structure and ground state.", "The gap in r²SCAN+rVV10 is typically 20 to 30% too narrow, by our tests."], "values": {"electronic_permittivity": 5.31, "refractive_index": 2.31, "principal_refractive_indices": [2.294, 2.294, 2.327], "birefringence": 0.034, "reflectance_below_the_gap": 0.156, "electronic_polarisability_Å3_per_formula_unit": 26.5, "electronic_permittivity_tensor": [[5.26, 0, 0], [0, 5.26, 0], [0, 0, 5.42]], "born_charges_e": [{"site": "Mg", "mean": 2.02, "tensor": [[2.14, -0.27, 0], [0.27, 2.14, 0], [0, 0, 1.79]]}, {"site": "In", "mean": 2.78, "tensor": [[2.71, 0.41, 0], [-0.41, 2.71, 0], [0, 0, 2.91]]}, {"site": "Al", "mean": 2.42, "tensor": [[2.31, -0.54, 0], [0.54, 2.31, 0], [0, 0, 2.64]]}, {"site": "Se", "mean": -1.8, "tensor": [[-1.92, -0.17, 0.46], [-0.37, -1.66, -0.37], [0.54, -0.42, -1.84]]}]}, "structure": {"cell": {"a": 5.88, "c": 10.892}, "sites": [["Mg", "2a", 0, 0, 0], ["In", "2b", 0, 0, 0.5], ["Al", "2c", 0, 0.5, 0.25], ["Se", "8g", 0.2483, 0.2485, 0.1409]], "relaxed_in": "r²SCAN+rVV10", "starting_structure": "a calculated one from the Alexandria database"}, "ground_state": {"method": "r²SCAN+rVV10", "program": "dft", "energy_above_hull_meV_per_atom": 4, "magnetic_order": "none"}, "run_times": {"this_property": ["HSE06 single point (7 atoms, 3×3×3 k-mesh): 15 s on 16 vCPUs (Intel Xeon).", "HSE06 DFPT permittivity and Born charges with their ground state (7 atoms, 3×3×3 k-mesh, further k-points of its own for the field's response): 37 s on 16 vCPUs (AMD EPYC).", "Together these used 14 vCPU-minutes."]}}